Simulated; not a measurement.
{"formula": "Sc2(CO3)3", "space_group": "I2_13", "property": "piezoelectric response", "method": {"name": "r²SCAN, from the Berry phases and stresses of strained cells, the Born charges and the vibrations at Γ, at 0 K", "program": "dft", "known_error": "In our tests of r²SCAN on three crystals like wurtzite, d₃₃ was 2 to 20% from the measured one, and a soft crystal's coefficients, or those whose electrons' and atoms' parts largely cancel, can be much further off."}, "notes": ["The remaining notes are on the crystal's structure and ground state.", "The gap in r²SCAN is typically 20 to 30% too narrow, by our tests."], "structure": {"cell": {"a": 8.806}, "sites": [["Sc", "8a", 0.0421, 0.0421, 0.0421], ["C", "12b", 0.3556, 0, 0.25], ["O", "12b", 0.498, 0, 0.25], ["O", "24c", 0.0173, 0.1249, 0.2824]], "relaxed_in": "r²SCAN", "starting_structure": "a guess, made by putting other elements into another crystal's structure, and relaxing or resizing it with learned potentials"}, "values": {"largest_longitudinal_e_C_per_m2": null, "largest_longitudinal_d_pC_per_N": null, "largest_shear_d_pC_per_N": null, "size_of_hydrostatic_d_pC_per_N": null, "largest_longitudinal_g_mV_m_per_N": null, "largest_thickness_coupling_k2_percent": null, "largest_shear_thickness_coupling_k2_percent": null, "largest_clamped_film_e31f_C_per_m2": null, "largest_harvesting_figure_GPa": null, "e_C_per_m2": null, "d_pC_per_N": null}, "ground_state": {"method": "r²SCAN", "program": "dft", "energy_above_hull_meV_per_atom": 0, "magnetic_order": "none"}, "notes_on_the_results": {"notes": ["No reliable coefficients were found. A vibration at Γ is imaginary, at 136i cm⁻¹, so in r²SCAN the crystal would distort, unless zero-point motion or heat holds it. The response to a strain is given only at a minimum. That vibration's kinetic energy is 82% O and 13% Sc. Moving the atoms along the vibration at 136i cm⁻¹ would lower the space group to R3 or C2, or further, depending on how its components are combined."]}, "run_times": {"this_property": ["r²SCAN DFPT Γ-point phonons, permittivity and Born charges with their ground state (28 atoms, 3×3×3 k-mesh, further k-points of its own for the field's response): 47 s on 16 vCPUs (AMD EPYC)."]}}